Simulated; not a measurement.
{"formula": "Lu", "space_group": "P6_3/mmc", "property": "sound speeds, the Debye temperature, and rough estimates of the thermal conductivity", "method": {"name": "Christoffel's equation for sound, starting from the crystal as relaxed in revPBE+D3", "program": "dft", "run_in": "revPBE+D3", "by_quantity": ["Debye temperature, longitudinal speed of sound, transverse speed of sound: revPBE+D3, from the elastic constants"], "in_general": "The elastic constants, from strained cells in the ground state's own method, give the speeds and the Debye temperature. Cahill's model gives the conductivity of a glass, and Slack's formula a rough one for the crystal, with no scattering calculated and the anharmonicity guessed from Poisson's ratio. In our test on 51 measured crystals, with r²SCAN's elastic constants, Slack's was typically off by a factor of 2.6, either way. The ground state's own program gives the stresses. Our own scripts fit the elastic constants to them, and apply the published formulas."}, "values": {"longitudinal_sound_speed_of_a_polycrystal_in_km/s": 3.04, "shear_sound_speed_of_a_polycrystal_in_km/s": 1.85, "Debye_mean_of_the_sound_speeds_in_km/s": 2.05, "highest_sound_speed_in_any_direction_in_km/s": 3.12, "lowest_sound_speed_in_any_direction_in_km/s": 1.81, "acoustic_impedance_of_a_polycrystal_in_MRayl": 31.8, "Debye_temperature_from_the_elastic_constants_in_K": 201, "least_lattice_thermal_conductivity_at_300_K_by_Cahill's_model_in_W/(m_K)": 0.4, "lattice_thermal_conductivity_at_300_K_by_Slack's_formula_in_W/(m_K)": null}, "structure": {"cell": {"a": 3.453, "c": 5.376}, "sites": [["Lu", "2c", "1/3", "2/3", 0.25]], "relaxed_in": "revPBE+D3", "starting_structure": "a measured one from the Crystallography Open Database"}, "notes_on_the_results": {"notes": ["Sound, from the elastic constants by the DFT code's revPBE+D3: in a polycrystal 3.04 km/s lengthwise and 1.85 in shear, from a bulk modulus of 48.8 GPa, a shear modulus of 36.0 GPa and a density of 10.47 g/cm³. Its acoustic impedance is 31.8 MRayl.", "The three waves' speeds in km/s are 3.07, 1.83 and 1.81 along a; 3.12, 1.81 and 1.81 along c. Over all directions they range from 1.81 to 3.12.", "Debye temperature: 201 K, from a mean speed of 2.05 km/s, which is over the single crystal's directions and weights the slowest waves most.", "Cahill's model gives 0.40 W/(m K) at 300 K for the conductivity that its lattice would have as a glass, which is roughly the least that it could have.", "In revPBE+D3 it is a metal, whose electrons carry and scatter heat, so Slack's estimate is left out."]}, "run_times": {"this_calculation": ["revPBE+D3 relaxation in a fixed cell for the elastic constants, 2 runs (2 atoms, 8,640 k-points, 1 step): 7 to 15 s each on 4 vCPUs (AMD EPYC).", "revPBE+D3 relaxation in a fixed cell for the elastic constants, 2 runs (2 atoms, 8,640 k-points, 3 steps): 52 s each on 16 vCPUs (Intel Xeon).", "Together these used 29 vCPU-minutes."]}}